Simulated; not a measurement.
{"formula": "Rb3Li2VF8", "space_group": "P-3m1", "property": "relaxed structure and formation energy", "method": {"name": "r²SCAN+U (U = 1 eV on V)", "program": "dft", "known_error": "On oxides and halides with a U in our tests, it missed measured formation enthalpies by 0.03 eV per atom and volumes by 1% on average. Its competing phases and elements may have used any of our builds. Put on one zero, their energies agreed within 0.13 meV per atom in nine of ten, but about one magnetic run in fifty ended in another state."}, "notes": ["A learned potential took the relaxation's first steps, and DFT finished it. No distortion of lower symmetry was looked for, except any that an order of spins or orbitals brings, so the crystal may be unstable against one.", "The hull is built from a list of measured and predicted phases of these elements, in the same method. Most of those were relaxed by a learned potential and then loosely by DFT, which in a few left the potential's cell as it was.", "The energies of the metals with a U, and of O₂, F₂ and Cl₂, each have a shift that is fitted to measured formation enthalpies.", "In our tests on fluorides of Cr and Co, the method favoured the metal's higher valence by about 0.2 eV per metal atom, which bears on the energy above the hull.", "A label such as Rb1 counts that element's sites, in the structure's order.", "The formation energy is relative to bcc Rb, bcc Li, V's fitted energy and F₂'s fitted energy.", "Our list of phases has no other structure of this formula, so none was compared.", "In our tests on five chlorides and bromides, the gap in r²SCAN with a U was up to 1.5 eV too narrow. We have tested no fluoride, whose gap may be several eV too narrow.", "r²SCAN+U can choose the wrong magnetic order, or give one to a crystal that really has none."], "caution": "Some of these results are doubtful; see the notes after them.", "structure": {"cell": {"a": 5.725, "c": 7.765}, "sites": [["Rb", "1a", 0, 0, 0], ["Rb", "2d", "1/3", "2/3", 0.2991], ["Li", "2d", "1/3", "2/3", 0.7441], ["V", "1b", 0, 0, 0.5], ["F", "2d", "1/3", "2/3", 0.9657], ["F", "6i", 0.1596, 0.8404, 0.6455]], "relaxed_in": "r²SCAN+U (U = 1 eV on V)", "before_relaxation": {"source": "a calculated one from the Alexandria database", "space_group": "P-3m1", "cell": {"a": 5.85, "c": 7.929}, "sites": [["Rb", "1a", 0, 0, 0], ["Rb", "2d", "1/3", "2/3", 0.2944], ["Li", "2d", "1/3", "2/3", 0.7431], ["V", "1b", 0, 0, 0.5], ["F", "2d", "1/3", "2/3", 0.9661], ["F", "6i", 0.1587, 0.8413, 0.6462]]}}, "values": {"formation_energy_eV_per_atom": -3.104, "energy_above_hull_meV_per_atom": 53, "band_gap_eV": 1.82, "gap_is_direct": false, "least_direct_gap_eV": 1.89, "density_g_per_cm3": 3.56, "volume_Å3_per_atom": 15.74, "magnetic_order": "ferromagnetic", "kind_of_order_is_decided_in_this_method": false, "net_moment_μB_per_formula_unit": 2.0, "dimensions_of_bonding": 3, "is_polar": false, "nearest_neighbours_Å": {"Li–F": 1.72, "V–F": 1.94, "Rb–F": 2.59}, "neighbours": {"Rb1": "12 F (6 at 3.18 and 6 at 3.32 Å)", "Rb2": "10 F (1 at 2.59, 6 at 2.90 and 3 at 3.19 Å)", "Li": "4 F (1 at 1.72 and 3 at 1.89 Å) [LiF₄ tetrahedron, angles 105 to 114°]", "V": "6 F at 1.94 Å [VF₆ octahedron]", "F1": "1 Li at 1.72 Å and 4 Rb (1 at 2.59 and 3 at 3.32 Å)", "F2": "1 Li at 1.89 Å, 1 V at 1.94 Å and 4 Rb (2 at 2.90, 1 at 3.18 and 1 at 3.19 Å)"}, "shortest_distances_of_other_pairs_Å": {"Rb–Li": 3.32, "Rb–V": 3.66, "Li–V": 3.81}, "lowest_mixture_of_other_formulas": [{"formula": "Rb3VF6", "space_group": "P2_1/c", "share_of_atoms": 0.714, "formation_energy_eV_per_atom": -3.147, "structure_is_by_analogy": true}, {"formula": "LiF", "space_group": "Fm-3m", "share_of_atoms": 0.286, "formation_energy_eV_per_atom": -3.182, "structure_is_from": "the Materials Project"}], "energy_above_that_mixture_meV_per_atom": 53}, "notes_on_the_results": {"notes": ["The lowest orders that were compared lie within 1 meV per magnetic atom of each other, so in this method the crystal would order only below about 10 K, if at all, unless other pairs of spins couple more strongly.", "Through its 4 F, Li shares corners with 3 V. Through its 6 F, V shares corners with 6 Li. That count leaves out Rb.", "The magnetic order is undecided, since the lowest states are too close to rank with confidence.", "The gap depends on the order: in r²SCAN+U and on the same k-points, another state, with opposed spins and no net moment, has a gap that is 0.06 eV wider.", "Occupations of the d shells' natural orbitals, out of 1 for each spin, with U = 1 eV on V: V, majority 0.99 × 2, 0.20 × 2, 0.12 and minority 0.18 × 2, 0.09, 0.07 × 2.", "The electrons with a U may settle in several states, and this is the lowest that a search found in this cell.", "The band gap is indirect, from L to A. Both edges of the gap belong to the majority spin. The least direct gap within one spin lies at L."]}, "run_times": {"relaxation_and_ground_state": ["The learned potential PET-OMat, first guess at the structure, which DFT may not use (14 atoms): 11 s on 4 vCPUs (AMD EPYC).", "r²SCAN+U single point, 7 runs (spin-polarised): from 10 s (14 atoms, 48 k-points) to 22 s (28 atoms, 32 k-points, light settings) on 4 vCPUs (Intel Xeon), summing to 94 s.", "r²SCAN+U single point, 4 runs (spin-polarised): from 4 s (28 atoms, 24 k-points, light settings) to 40 s (28 atoms, 120 k-points) on 16 vCPUs, summing to 77 s.", "r²SCAN+U search for the lowest filling of the orbitals, 2 runs (14 atoms, 18 k-points, spin-polarised, light settings): 14 to 43 s each on 4 vCPUs (Intel Xeon).", "r²SCAN+U relaxation (14 atoms, 48 k-points, spin-polarised, 6 steps): 5 s on 16 vCPUs (AMD EPYC).", "r²SCAN+U single point (14 atoms, 48 k-points, light settings): 7 s on 4 vCPUs (Intel Xeon).", "r²SCAN+U single point with band energies, 2 runs (14 atoms, 240 k-points, spin-polarised): 13 s (bands at 41 k-points) and 18 s (bands at 20 k-points) on 16 vCPUs (Intel Xeon).", "Together these used 41 vCPU-minutes."]}}